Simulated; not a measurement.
{"formula": "Rb2O", "space_group": "Fm-3m", "property": "relaxed structure and ground state", "method": {"name": "PBE0", "program": "dft", "in_general": "The crystal is relaxed with density functional theory in a plane-wave PAW code, using PBE0, a hybrid functional with a quarter of exact exchange, with spin. DFT starts from a learned potential's guess (PET-MAD or PET-OMat) where that lies near the starting structure, and from the starting structure too where the guess goes far. A few collinear magnetic orders are tried wherever a moment survives, and the relaxation keeps the starting symmetry unless such an order lowers it. All this is at 0 K, for perfectly ordered crystals, without zero-point energy, spin–orbit coupling, a Hubbard U or long-range dispersion forces. Here r²SCAN relaxes each crystal first and searches its magnetic orders. PBE0 then relaxes it again on a coarser k-mesh, and its energy is corrected to the usual mesh by the change that r²SCAN shows between the two. In HSE06, where we tested it, that leaves an error of about 2 meV per atom in an insulator, and up to 20 in a metal. Where both functionals give a crystal no moments and a gap of over 0.15 eV, and r²SCAN shows that the coarser mesh displaces its structure, that is corrected in the same way.", "caveats": ["PBE0 is meant for wide gaps. In our tests, those that it put under 5 eV were 0.5 eV too wide on average, though ZnO's and AgCl's were a little too narrow."]}, "structure": {"cell": {"a": 6.766}, "sites": [["Rb", "8c", 0.25, 0.25, 0.25], ["O", "4a", 0, 0, 0]], "relaxed_in": "PBE0", "starting_structure": "a measured one from the Crystallography Open Database", "before_relaxation": {"space_group": "Fm-3m", "cell": {"a": 6.74}, "sites": [["Rb", "8c", 0.25, 0.25, 0.25], ["O", "4a", 0, 0, 0]]}}, "values": {"volume_Å3_per_atom": 25.81, "density_g_per_cm3": 4.01, "formation_energy_eV_per_atom": -0.876, "band_gap_eV": 3.37, "least_direct_gap_eV": 4.04, "magnetic_order": "none"}, "measured": ["Measured at an unlisted temperature: a = 6.740 Å (Wyckoff, Crystal Structures, volume 1, 1963; COD 9009067). The relaxed volume is 1.2% larger."], "notes_on_the_results": {"notes": ["Relaxed Rb₂O: space group Fm-3m, 3 atoms in the primitive cell, 25.81 Å³ per atom, 4.01 g/cm³", "Neighbours: Rb has 4 O at 2.93 Å [RbO₄ tetrahedron]. O has 8 Rb at 2.93 Å [ORb₈ cube]. The shortest Rb–Rb distance is 3.38 Å.", "Formation energy: −0.876 eV per atom, from bcc Rb (space group Im-3m) and O₂ molecules.", "Magnetism: no moments.", "r²SCAN had relaxed the crystal to 25.59 Å³ per atom.", "Band gap (PBE0): 3.37 eV, indirect, from X to Γ. The least direct gap is 4.04 eV, at Γ. On this structure r²SCAN's gap is 1.80 eV, and its least direct gap is 2.44 eV. PBE0 is meant for wide gaps. In our tests, those that it put under 5 eV were 0.5 eV too wide on average, though ZnO's and AgCl's were a little too narrow."]}, "run_times": {"this_calculation": ["r²SCAN single point, 4 runs (3 atoms): from 4 s (5×5×5 k-mesh, spin-polarised) to 7 s (8×8×8 k-mesh) on 4 vCPUs, summing to 19 s.", "r²SCAN relaxation (3 atoms, 5×5×5 k-mesh, 5 steps): 4 s on 4 vCPUs (Intel Xeon).", "PBE0 relaxation (3 atoms, 4×4×4 k-mesh, 4 steps): 5 s on 16 vCPUs (AMD EPYC).", "r²SCAN single point with band energies, 2 runs (3 atoms, 5×5×5 k-mesh): 4 s (bands at 47 k-points) and 5 s (bands at 11 k-points) on 4 vCPUs.", "PBE0 single point with band energies (3 atoms, 5×5×5 k-mesh, bands at 1 k-point): 5 s on 16 vCPUs (AMD EPYC).", "Together these used 4.8 vCPU-minutes."]}}